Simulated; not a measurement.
{"material": "amorphous Dy₀.₈Be₀.₂O₁.₄ on 4H-SiC", "family": "amorphous insulators on GaN and silicon carbide", "design": {"channel": "4H-SiC", "host": "Dy", "guest": "Be", "share": 0.2, "nitrogen": 0}, "what": "one cell of amorphous Dy₀.₈Be₀.₂O₁.₄", "formula": "Be9Dy36O63", "method": "Quenched from the melt with the learned potential PET-MAD, which also gave the vibrations, and relaxed with its cell in r²SCAN (our DFT code). The gap with vibrations is from one snapshot, so its difference from the gap at rest is noisy. A gap is at Γ. It passes over one filled level for every 20 anions, and up to as many empty ones that are spread over fewer than ten atoms. The optical permittivity is from r²SCAN in VASP.", "check_against_measurements": {"summary": "Barriers for holes were compared with 18 photoemission values from three groups, mostly of simple oxides on GaN. A change of insulator within one group's values was 0.63 eV off, against 1.03 eV for predicting no change, but among the metal oxides alone it was hardly better than predicting no change. Barriers for electrons failed the same check (1.6 eV off, no better than no change), and oxynitrides, the interface's own dipole and the other properties are unchecked.", "properties": {"barrier for holes": {"bar": "missed, with an error in a change of 0.63 eV, where 0.5 was allowed and predicting no change gives 1.03", "least_change_taken_as_resolved": "0.65 eV"}}, "failed": {"barrier for electrons": "an error in a change of 1.63 eV, against a bar of 0.50 and 1.60 for predicting no change"}}, "known_limit": "Against 12 measured cases on GaN and SiC, ten of this method's conduction edges were within about 0.8 eV, as often high as low. MgO's was about 3 eV too low, and that of an oxide of Al and Ti 1.5 eV too high. So a change in the barrier for electrons between insulators was no better than predicting none. Where our DFT code holds a lanthanide's 4f shell in the core, it uses pslibrary's PAW files with an added f projector. That projector was set by agreement with VASP, so a repeat in VASP isn't wholly independent.", "caveats": ["The learned potential treated Dy as Y. DFT has Dy with its 4f shell in the core, so the edges leave out any 4f levels.", "By our own rule, a cell is partly crystallised if its cations' strongest Bragg peak is over half a perfect crystal's. Glassy ones have 0.15 to 0.4 of it, and some lie between.", "The hybrid's gaps of these glasses can miss those of real films by about 2 eV either way. Silica's is 9.9 eV against a measured 8.9 (Afanas'ev and Stesmans, 2000), and MgO's barriers on GaN are 2.3 eV for holes and 0.1 for electrons, against a measured 1.2 and 2.8 (Supardan and colleagues, 2019)."], "quench_ps": 13.8, "partly_crystallised": false, "density_g_cm3": 7.946, "optical_permittivity_zz": 3.859, "gap_ev": {"r2scan": 4.053, "hse06": 5.031, "dielectric_dependent_pbe0": 5.847, "dielectric_dependent_pbe0_with_vibrations": 5.783}, "cations": {"Be": {"anions_around": 3.444, "median_bond_angstrom": 1.604}, "Dy": {"anions_around": 6.472, "median_bond_angstrom": 2.292}}, "largest_force_left_ev_angstrom": 0.019, "structure_from_learned_potential": {"lattice_angstrom": [[11.409, 0.0, 0.0], [0.0, 11.409, 0.0], [0.0, 0.0, 11.409]], "sites_fractional": [["O", 0.1857, 0.6322, 0.7412], ["O", 0.5441, 0.5076, 0.4424], ["O", 0.2472, 0.6727, 0.2056], ["Dy", 0.2272, 0.4841, 0.6059], ["O", 0.3117, 0.5827, 0.4384], ["O", 0.5274, 0.8187, 0.2285], ["Dy", 0.71, 0.2032, 0.1306], ["Dy", 0.038, 0.9089, 0.3835], ["Dy", 0.675, 0.65, 0.5294], ["O", 0.2376, 0.8436, 0.4237], ["Dy", 0.3799, 0.738, 0.3255], ["O", 0.7892, 0.3403, 0.0076], ["O", 0.4898, 0.7237, 0.4929], ["Dy", 0.0905, 0.2405, 0.568], ["Dy", 0.1298, 0.2574, 0.2838], ["O", 0.6949, 0.6097, 0.0869], ["Dy", 0.1519, 0.8222, 0.134], ["Dy", 0.3821, 0.391, 0.3559], ["O", 0.8436, 0.4158, 0.7719], ["O", 0.405, 0.0346, 0.5129], ["Be", 0.4594, 0.9299, 0.1725], ["Dy", 0.5594, 0.1536, 0.3978], ["Dy", 0.5098, 0.8891, 0.6056], ["Dy", 0.7296, 0.5011, 0.915], ["O", 0.6213, 0.7529, 0.7016], ["O", 0.3151, 0.3605, 0.9883], ["Dy", 0.763, 0.1008, 0.6104], ["O", 0.0249, 0.1159, 0.8914], ["O", 0.1313, 0.4397, 0.1981], ["O", 0.6297, 0.3263, 0.2696], ["Be", 0.7938, 0.4721, 0.6644], ["O", 0.6998, 0.2608, 0.5136], ["O", 0.3715, 0.7988, 0.7138], ["O", 0.7218, 0.8713, 0.9302], ["Dy", 0.6071, 0.7782, 0.0597], ["O", 0.4431, 0.2745, 0.4942], ["Be", 0.8891, 0.8594, 0.5597], ["O", 0.7642, 0.8515, 0.1514], ["O", 0.1313, 0.1101, 0.4253], ["Be", 0.983, 0.4483, 0.5317], ["O", 0.0504, 0.4194, 0.6502], ["O", 0.4983, 0.0467, 0.2459], ["O", 0.0882, 0.9823, 0.2188], ["Dy", 0.1802, 0.2442, 0.9048], ["Dy", 0.2916, 0.5357, 0.0674], ["Be", 0.0384, 0.8323, 0.923], ["Be", 0.925, 0.6223, 0.5412], ["O", 0.5505, 0.1877, 0.024], ["O", 0.9835, 0.34, 0.4398], ["O", 0.9645, 0.88, 0.0273], ["Dy", 0.6997, 0.9241, 0.3229], ["O", 0.7251, 0.1498, 0.7878], ["Dy", 0.8051, 0.7805, 0.7791], ["Dy", 0.8806, 0.2455, 0.8435], ["O", 0.9961, 0.819, 0.8009], ["O", 0.0498, 0.5889, 0.5047], ["O", 0.6356, 0.9968, 0.4963], ["Dy", 0.0217, 0.9949, 0.7328], ["O", 0.0244, 0.7342, 0.2714], ["O", 0.4176, 0.5243, 0.6332], ["O", 0.2077, 0.3755, 0.4382], ["O", 0.8538, 0.7234, 0.5865], ["Dy", 0.4793, 0.3258, 0.911], ["Be", 0.2151, 0.683, 0.8911], ["O", 0.1315, 0.6014, 0.9704], ["O", 0.3184, 0.9278, 0.1872], ["O", 0.3244, 0.2182, 0.2732], ["O", 0.5416, 0.5035, 0.8989], ["O", 0.7409, 0.118, 0.3048], ["Dy", 0.2948, 0.0275, 0.3629], ["O", 0.7155, 0.681, 0.342], ["Be", 0.4395, 0.5891, 0.5054], ["Dy", 0.4695, 0.6386, 0.7751], ["O", 0.6696, 0.5195, 0.6781], ["O", 0.4955, 0.2675, 0.739], ["Dy", 0.8472, 0.6828, 0.2115], ["O", 0.0274, 0.3683, 0.9248], ["O", 0.1766, 0.8275, 0.9379], ["O", 0.8, 0.0603, 0.0355], ["Dy", 0.9971, 0.0774, 0.0827], ["Dy", 0.3693, 0.1417, 0.6748], ["O", 0.4837, 0.9348, 0.0234], ["O", 0.8515, 0.5034, 0.5443], ["Dy", 0.1343, 0.5768, 0.3326], ["O", 0.9428, 0.1626, 0.6592], ["Dy", 0.3381, 0.9221, 0.8662], ["O", 0.2291, 0.2723, 0.7026], ["O", 0.4369, 0.5195, 0.2095], ["O", 0.863, 0.6267, 0.8808], ["O", 0.846, 0.4834, 0.2419], ["O", 0.836, 0.936, 0.6667], ["Dy", 0.5618, 0.3761, 0.6011], ["Dy", 0.6237, 0.5178, 0.2509], ["Dy", 0.9609, 0.404, 0.1042], ["Dy", 0.3654, 0.1303, 0.1011], ["O", 0.9377, 0.2413, 0.1989], ["Be", 0.8179, 0.9149, 0.0341], ["O", 0.4943, 0.0029, 0.7609], ["Dy", 0.8156, 0.31, 0.3613], ["O", 0.3301, 0.1175, 0.9051], ["O", 0.8558, 0.8968, 0.4258], ["O", 0.2165, 0.9823, 0.7129], ["Dy", 0.6196, 0.0401, 0.9018], ["Dy", 0.0222, 0.5341, 0.821], ["O", 0.3524, 0.6719, 0.9302], ["Dy", 0.2002, 0.8, 0.6229], ["O", 0.1645, 0.1816, 0.0937], ["O", 0.0333, 0.8792, 0.5705]]}, "structure_after_r2scan": {"lattice_angstrom": [[11.386, -0.214, 0.166], [-0.214, 11.212, -0.045], [0.166, -0.045, 11.365]], "sites_fractional": [["O", 0.2259, 0.5895, 0.7772], ["O", 0.5492, 0.5082, 0.4393], ["O", 0.2475, 0.6532, 0.2265], ["Dy", 0.2282, 0.4703, 0.6206], ["O", 0.3148, 0.5723, 0.441], ["O", 0.5323, 0.8246, 0.216], ["Dy", 0.711, 0.2044, 0.1173], ["Dy", 0.0371, 0.9017, 0.381], ["Dy", 0.6782, 0.6649, 0.5195], ["O", 0.2347, 0.8384, 0.4309], ["Dy", 0.3796, 0.7408, 0.3304], ["O", 0.7908, 0.3451, 0.9858], ["O", 0.4906, 0.7209, 0.4934], ["Dy", 0.0967, 0.2245, 0.5544], ["Dy", 0.12, 0.2408, 0.2649], ["O", 0.6786, 0.6252, 0.0993], ["Dy", 0.1622, 0.7993, 0.135], ["Dy", 0.377, 0.3839, 0.3606], ["O", 0.8482, 0.5715, 0.7909], ["O", 0.4025, 0.035, 0.5072], ["Be", 0.4535, 0.9328, 0.1687], ["Dy", 0.5595, 0.1448, 0.3925], ["Dy", 0.4995, 0.8923, 0.5988], ["Dy", 0.7435, 0.5244, 0.9512], ["O", 0.6254, 0.7674, 0.6923], ["O", 0.3297, 0.3489, 0.9967], ["Dy", 0.7722, 0.0874, 0.5952], ["O", 0.0159, 0.1369, 0.8848], ["O", 0.1263, 0.4337, 0.2026], ["O", 0.6193, 0.3169, 0.2682], ["Be", 0.794, 0.5295, 0.6754], ["O", 0.7, 0.249, 0.5064], ["O", 0.3597, 0.7936, 0.7086], ["O", 0.6876, 0.8482, 0.9349], ["Dy", 0.5483, 0.7517, 0.0374], ["O", 0.4398, 0.2694, 0.4936], ["Be", 0.8932, 0.8642, 0.5675], ["O", 0.8143, 0.8639, 0.1479], ["O", 0.1249, 0.0981, 0.4063], ["Be", 0.9467, 0.4056, 0.5585], ["O", 0.0126, 0.3879, 0.6727], ["O", 0.4726, 0.0565, 0.239], ["O", 0.071, 0.9579, 0.2007], ["Dy", 0.183, 0.2481, 0.9005], ["Dy", 0.2806, 0.5108, 0.0975], ["Be", 0.0372, 0.8311, 0.9097], ["Be", 0.9453, 0.6256, 0.5628], ["O", 0.5538, 0.1961, 0.0091], ["O", 0.964, 0.3192, 0.4524], ["O", 0.9196, 0.8932, 0.9345], ["Dy", 0.7128, 0.9106, 0.3108], ["O", 0.7343, 0.1605, 0.7719], ["Dy", 0.8039, 0.7783, 0.7856], ["Dy", 0.9013, 0.2637, 0.8114], ["O", 0.0329, 0.7664, 0.7903], ["O", 0.0808, 0.6158, 0.5499], ["O", 0.6336, 0.9872, 0.4851], ["Dy", 0.0198, 0.9901, 0.7492], ["O", 0.025, 0.717, 0.2834], ["O", 0.4188, 0.5145, 0.6285], ["O", 0.1933, 0.3708, 0.441], ["O", 0.8588, 0.7253, 0.5875], ["Dy", 0.4967, 0.3462, 0.9084], ["Be", 0.2614, 0.654, 0.894], ["O", 0.1686, 0.6316, 0.9938], ["O", 0.3174, 0.8931, 0.2059], ["O", 0.3118, 0.2235, 0.2626], ["O", 0.556, 0.5352, 0.9041], ["O", 0.7324, 0.1103, 0.2884], ["Dy", 0.2976, 0.026, 0.3555], ["O", 0.7223, 0.6957, 0.3359], ["Be", 0.4406, 0.5832, 0.5041], ["Dy", 0.4813, 0.6423, 0.7577], ["O", 0.6628, 0.5297, 0.6677], ["O", 0.4941, 0.2817, 0.7386], ["Dy", 0.8555, 0.6802, 0.1918], ["O", 0.0414, 0.3845, 0.9215], ["O", 0.1493, 0.888, 0.9598], ["O", 0.7763, 0.0539, 0.0201], ["Dy", 0.987, 0.0547, 0.0655], ["Dy", 0.3693, 0.1454, 0.676], ["O", 0.4626, 0.9493, 0.0223], ["O", 0.8617, 0.5085, 0.5549], ["Dy", 0.1318, 0.567, 0.3581], ["O", 0.9515, 0.1443, 0.6534], ["Dy", 0.3288, 0.9236, 0.8626], ["O", 0.2264, 0.2786, 0.6941], ["O", 0.4382, 0.5109, 0.2071], ["O", 0.9182, 0.5894, 0.0217], ["O", 0.8279, 0.4686, 0.2404], ["O", 0.8377, 0.9309, 0.6848], ["Dy", 0.5721, 0.3734, 0.5897], ["Dy", 0.6254, 0.5155, 0.2566], ["Dy", 0.9589, 0.4101, 0.0977], ["Dy", 0.3688, 0.1431, 0.0851], ["O", 0.9282, 0.2306, 0.1827], ["Be", 0.7946, 0.9095, 0.0168], ["O", 0.4905, 0.0065, 0.7547], ["Dy", 0.8111, 0.2961, 0.346], ["O", 0.3282, 0.1233, 0.8902], ["O", 0.8564, 0.9192, 0.4424], ["O", 0.2126, 0.9869, 0.712], ["Dy", 0.6199, 0.0434, 0.8917], ["Dy", 0.0378, 0.5682, 0.8515], ["O", 0.3826, 0.7074, 0.932], ["Dy", 0.1855, 0.7916, 0.6215], ["O", 0.1582, 0.171, 0.0834], ["O", 0.0328, 0.8903, 0.5751]]}, "run_times": ["r²SCAN and HSE06 on the channel's crystal in our DFT code (8 atoms): 8 s on 16 vCPUs (Intel Xeon).", "melt, quench and vibrations of the glass with PET-MAD, 6 runs (108 atoms): 1,762 to 3,429 s each on 4 vCPUs (AMD EPYC).", "r²SCAN relaxation of the glass in our DFT code, 6 runs (108 atoms): 103 to 550 s each on 16 vCPUs (AMD EPYC, Intel Xeon).", "levels of the glass in our DFT code, once with HSE06 and twice with dielectric-dependent PBE0, 6 runs (108 atoms): 233 to 528 s each on 16 vCPUs (AMD EPYC, Intel Xeon).", "melt and quench of the insulator on the channel with PET-MAD, 10 runs (276 atoms): 1,282 to 4,456 s each on 16 vCPUs (AMD EPYC).", "r²SCAN relaxation of the stack in our DFT code, 10 runs (372 atoms): 182 to 696 s each on 16 vCPUs (AMD EPYC, Intel Xeon)."]}